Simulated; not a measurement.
{"formula": "Rb2N3", "space_group": "Fdd2", "property": "band gap", "method": {"name": "HSE06, without phonons or spin–orbit coupling", "program": "dft", "known_error": "In our tests HSE06 closed several narrow gaps, of up to 0.3 eV, and an optical one of 0.75 eV. A zero can also be false where the real crystal has a lower symmetry."}, "notes": ["The calculation keeps the crystal's symmetry, so it could miss a gap that needs orbitals or charges to order, or atoms to pair.", "The remaining notes are on the crystal's structure and ground state.", "r²SCAN makes azides too stable beside N₂. So an azide can seem stable though the real one would release energy by giving off N₂."], "structure": {"cell": {"a": 10.602, "b": 32.428, "c": 4.482}, "sites": [["Rb", "16b", 0.05, 0.1905, 0], ["N", "8a", 0, 0, 0.2499], ["N", "16b", 0.1089, 0.493, 0.7499]], "relaxed_in": "r²SCAN+rVV10", "starting_structure": "a calculated one from the Alexandria database"}, "values": {"band_gap_eV": 0.0}, "ground_state": {"method": "r²SCAN+rVV10", "program": "dft", "energy_above_hull_meV_per_atom": 97, "band_gap_eV": 0.0, "magnetic_order": "none"}, "run_times": {"this_property": ["HSE06 single point with band energies (10 atoms, 72 k-points, bands at 4 k-points): 26 s on 32 vCPUs (Intel Xeon)."]}}